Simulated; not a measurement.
{"formula": "Fe7Al12", "space_group": "P-1", "property": "vacancy", "of": {"defect": "Al vacancy", "site": ["Al", "2i", 0.3511, 0.9818, 0.1643], "charge": 0}, "method": {"name": "r²SCAN supercell, relaxed in a fixed cell", "program": "dft", "known_error": "In 25 pure metals the vacancy's energy was 0.3 eV from the measured one on average and up to 1.1 eV off; no alloy or metallic compound was checked, and of magnetic compounds only two oxides, whose O vacancies were 0.3 and 0.9 eV too high."}, "notes": ["It is in an antiferromagnetic supercell of 76 atoms that repeats every 10.6 Å.", "In the compound the chemical potential of Al is at most its element's, and wherever it is lower, the vacancy costs less by as much.", "An element's sites are numbered in the order in which the structure lists them.", "The remaining notes are on the crystal's structure and ground state.", "r²SCAN puts the magnetic metals Cr, Fe and Co too low in energy beside many of their compounds, so one that has been made can seem unstable, most of all where that element is among its competing phases.", "r²SCAN can give a metal moments that are too large, or that the real one lacks, and can choose the wrong order."], "structure": {"cell": {"a": 4.83, "b": 6.363, "c": 8.789, "alpha": 89.24, "beta": 73.76, "gamma": 83.15}, "sites": [["Fe", "1a", 0, 0, 0], ["Fe", "2i", 0.1058, 0.3411, 0.119], ["Fe", "2i", 0.2467, 0.5212, 0.5894], ["Fe", "2i", 0.4426, 0.8435, 0.4222], ["Al", "2i", 0.1187, 0.1875, 0.4759], ["Al", "2i", 0.1812, 0.295, 0.8249], ["Al", "2i", 0.2502, 0.8793, 0.7102], ["Al", "2i", 0.2882, 0.5462, 0.3013], ["Al", "2i", 0.3511, 0.9818, 0.1643], ["Al", "2i", 0.3445, 0.6609, 0.9653]], "relaxed_in": "r²SCAN", "starting_structure": "a calculated one from the Materials Project"}, "values": {"formation_energy_with_its_atom_put_in_its_element_eV": 1.58, "the_same_with_no_atom_moved_eV": 2.03, "element_as": "fcc Al (space group Fm-3m)", "change_of_net_moment_muB": 0.0}, "ground_state": {"method": "r²SCAN", "program": "dft", "energy_above_hull_meV_per_atom": 23, "magnetic_order": "antiferromagnetic"}, "notes_on_the_results": {"notes": ["Of the sites that DFT relaxed, the cheapest is Al5.", "Relaxing moves the nearest atoms: 3 Fe by between 0.03 Å inwards and 0.12 Å outwards; 7 Al by between 0.27 Å inwards and 0.05 Å outwards.", "A learned potential (PET-OMat) gave DFT its first guesses, and found no other low minimum by pushing the atoms around this vacancy. Also relaxed: Al6, 0.04 eV higher (its largest move is Al's 0.23 Å); Al3, 0.23 eV higher (its largest move is Al's 0.76 Å and its shortest new contact is Al–Fe at 2.97 Å); Al4, 0.44 eV higher (its largest move is Al's 0.25 Å); Al2, 0.52 eV higher; Al1, 0.63 eV higher. Part of that comparison is only on the relaxation's coarser k-points.", "The remaining notes are on the crystal's structure and ground state.", "Against the structure on which the magnetic orders were first compared, the lowest one's relaxation shifts atoms by up to 0.10 Å."]}, "run_times": {"this_property": ["The learned potential PET-OMat, relaxations of a supercell with a vacancy (75 atoms, 6 defect positions): 74 s on 16 vCPUs (AMD EPYC).", "r²SCAN relaxation in a fixed cell, 5 runs (3×3×3 k-mesh, spin-polarised): from 8 s (75 atoms, 4 steps) to 13 s (75 atoms, 9 steps) on one H100 GPU, summing to 52 s.", "r²SCAN relaxation in a fixed cell, 4 runs (75 atoms, 3×3×3 k-mesh, spin-polarised): from 2.9 min (5 steps) to 4.6 min (7 steps) on 16 vCPUs (AMD EPYC), summing to 14 min.", "r²SCAN single point (38 atoms, 360 k-points, spin-polarised): 2.7 min on 16 vCPUs (AMD EPYC).", "r²SCAN single point (38 atoms, 54 k-points, spin-polarised): 49 s on 4 vCPUs (AMD EPYC 9R45).", "r²SCAN single point, 6 runs (75 atoms, spin-polarised): from 1.8 min (3×3×3 k-mesh) to 17 min (180 k-points) on 16 vCPUs, summing to 36 min.", "r²SCAN single point, 2 runs (75 atoms, 3×3×3 k-mesh, spin-polarised): 6 to 7 s each on one H100 GPU.", "Together these used 14 vCPU-hours and 65 s of an H100.", "Its runs, timed or not, include those on the perfect crystal, but not any shared ones behind its element's energy."]}}